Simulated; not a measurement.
{"formula": "Ti2AsSe6", "space_group": "C2/m", "property": "orbital make-up of the electronic states", "method": {"name": "r²SCAN+rVV10, with Löwdin's projections of the states", "program": "our DFT code", "known_error": "In our tests on 61 crystals, our DFT code and VASP agreed within 0.05 eV on a centre and 1 point on a share nine times in ten, but another choice of orbitals often changes a share by 10 to 60% of itself, and typically moves a centre by 0.1 eV, or by 0.3 for an early metal's d and 0.7 for a metal's p."}, "notes": ["Our DFT code projects the states on free atoms' orbitals, made orthogonal by Löwdin's method, and our own script averages over energy, so counts and shares are approximate.", "A shell's centre is the mean energy of the middle 80% of its filled states, over all its element's atoms, and its marks are the means around their 10% and 90% points. Its count includes its share of the bonds, so a formally empty shell has one too.", "Energies are from the Fermi level, and states are counted down to −17 eV. A shell may have gaps between its marks, so its centre is a mean and needn't be a level. Weight in a distant band can pull a mark far out, and the centre too.", "Densities of states are of both spins, and are converged to about 5%, except beside narrow peaks and in dips. Those at the Fermi level are averaged over about 0.1 eV, so beside a steep edge they take in its tail.", "The rest of the states lies in shells that aren't named, such as most elements' outer s, or in no orbital, as between the atoms. Most metals' empty p shells aren't projected on, so their neighbours' counts and shares take in part of that weight.", "These states are calculated without spin–orbit coupling, which would split Se 4p."], "structure": {"cell": {"a": 16.515, "b": 3.524, "c": 7.403, "beta": 105.42}, "sites": [["Ti", "4i", 0.3299, 0, 0.6569], ["As", "2a", 0, 0, 0], ["Se", "4i", 0.1644, 0, 0.0928], ["Se", "4i", 0.1708, 0, 0.5942], ["Se", "4i", 0.4912, 0, 0.7373]], "relaxed_in": "r²SCAN+rVV10", "starting_structure": "a calculated one from the Alexandria database"}, "values": {"filled_shells": {"Ti 3d": {"electrons_per_atom": 2.7, "centre_eV": -2.53, "lower_mark_eV": null, "upper_mark_eV": -0.8}, "As 4s": {"electrons_per_atom": 1.8, "centre_eV": -10.79, "lower_mark_eV": -14.9, "upper_mark_eV": -3.3}, "As 4p": {"electrons_per_atom": 2.8, "centre_eV": null, "lower_mark_eV": null, "upper_mark_eV": -2.4}, "Se 4p": {"electrons_per_atom": 4.4, "centre_eV": -2.56, "lower_mark_eV": -4.8, "upper_mark_eV": -0.7}}, "states_at_the_fermi_level_per_eV_per_atom": 0.28, "mean_states_per_eV_per_atom_in_ranges_from_the_fermi_level": {"−1.5 to 0 eV": 0.63, "−0.3 to 0 eV": 0.34, "0 to 0.3 eV": 0.28, "0 to 1.5 eV": 0.43}, "shares_at_the_fermi_level_percent": {"Se 4p": 67, "Ti 3d": 22, "As 4s": 7, "As 4p": 2, "the rest": 2}, "states_at_the_fermi_level_per_eV_per_atom_of_its_element": {"Ti 3d": 0.28, "As 4s": 0.18, "As 4p": 0.039, "Se 4p": 0.29}}, "ground_state": {"method": "r²SCAN+rVV10", "program": "our DFT code", "energy_above_hull_meV_per_atom": 52, "magnetic_order": "none"}, "notes_on_the_results": {"notes": ["Part of As 4p lies far down, among the s bands, which pull its lower mark down to −13.0 eV, and can pull its centre too, which comes out at −5.17 eV, so neither is given as a value.", "Part of Ti 3d lies far down, among the s bands, which pull its lower mark down to −6.9 eV, so that isn't given as a value.", "Within 1.5 eV of the Fermi level the density of states, per eV and atom and averaged over about 0.1 eV, is highest (0.83) at −1.45 eV. Within 1.5 eV of the Fermi level it is lowest (0.099) at +0.50 eV."]}, "run_times": {"this_property": ["Our DFT code, r²SCAN+rVV10 single point with density of states (9 atoms, 500 k-points, 3,249-point k-mesh for the density of states): 71 s on 16 vCPUs (AMD EPYC)."]}}